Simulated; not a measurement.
{"formula": "Y8P4S3", "space_group": "C2/m", "property": "plasma frequency and Fermi velocity", "method": {"name": "r²SCAN", "program": "The DFT code and BoltzTraP2 26.3.1", "known_error": "In our tests on 28 metals, its plasma frequencies missed the measured ones by 13% in the median and were mostly too high, most of all in the magnets Fe and FeSn, at 1.7 and 2.6 times the measured."}, "notes": ["BoltzTraP2 interpolated the bands from 476 irreducible k-points. The sums over the Fermi surface are at 300 K, without spin–orbit coupling. The plasma frequency is Drude's, unscreened. All electrons are taken to have one mean free path λ, which isn't calculated. Correlations that make electrons heavier are left out."], "values": {"plasma_frequency_eV": 3.04, "rms_fermi_velocity_1e5_m_per_s": 4.25, "resistivity_times_mean_free_path_1e-16_ohm_m2": 25.9, "lowest_plasma_frequency_eV": 2.9, "highest_plasma_frequency_eV": 3.17, "resistivity_times_mean_free_path_along_best_axis_1e-16_ohm_m2": 24.0, "resistivity_times_mean_free_path_along_worst_axis_1e-16_ohm_m2": 28.1}, "structure": {"cell": {"a": 11.16, "b": 11.18, "c": 7.891, "beta": 134.84}, "sites": [["Y", "4g", 0, 0.2464, 0], ["Y", "4h", 0, 0.2531, 0.5], ["Y", "4i", 0.247, 0, 0.49], ["Y", "4i", 0.25, 0, 0.0032], ["P", "2a", 0, 0, 0], ["P", "2d", 0, 0.5, 0.5], ["P", "4e", 0.25, 0.25, 0], ["S", "2c", 0, 0, 0.5], ["S", "4f", 0.25, 0.25, 0.5]], "relaxed_in": "r²SCAN", "starting_structure": "a calculated one from the Alexandria database"}, "ground_state": {"method": "r²SCAN", "program": "dft", "energy_above_hull_meV_per_atom": 18, "magnetic_order": "none"}, "notes_on_the_results": {"notes": ["The plasma frequency is 3.17 eV at 18° from a, 3.05 along b and 2.90 at 18° from the normal to the ab plane, with a root mean square of 3.04. On their own k-mesh, these sums have 0.46 states per eV and atom at the Fermi level.", "The resistivity times λ is 24.0 × 10⁻¹⁶ Ω m² at 11° from a, 25.9 along b and 28.1 at 11° from the normal to the ab plane, with a harmonic mean of 25.9."]}, "run_times": {"this_property": ["r²SCAN single point with band energies, 5 runs (15 atoms, 5×5×5 k-mesh): from 13 s (bands at 68 k-points) to 37 s (bands at 320 k-points) on 16 vCPUs (AMD EPYC), summing to 1.8 min.", "BoltzTraP2, band interpolation and Boltzmann transport, 3 runs (15 atoms): from 3 s (4 bands, 68 irreducible k-points) to 4 s (4 bands, 476 irreducible k-points) on 4 vCPUs (Intel Xeon), summing to 10 s.", "Together these used 30 vCPU-minutes."]}}